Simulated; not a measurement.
{"title": "A matched pair for the selective deposition of Ru: RuO₄, with Hacac as the inhibitor, on Ru(0001) and on SiO₂", "precursor": "RuO₄ [ruthenium tetroxide]", "inhibitor": "Hacac [acetylacetone (enol)]", "co-reactant": "H₂ [hydrogen]", "series": ["Selective deposition: each precursor, after Hacac [acetylacetone (enol)], on two surfaces. The first is bare Ru(0001), and the second is amorphous SiO₂ with 4.1 OH per nm²", "Selective deposition: RuO₄ [ruthenium tetroxide], after each inhibitor, on two surfaces. The first is bare Ru(0001), and the second is amorphous SiO₂ with 4.1 OH per nm²"], "method": "Plane-wave PAW DFT, on periodic slabs. Learned potentials quenched any glass and proposed the poses and paths, and r²SCAN+rVV10 refined the lowest, so it gives the structures, bond lengths and charges. The other functionals' energies are single points on those structures, with hybrids only where the slab has a gap. A lower pose or path may exist, and only a few sorts of first reaction were searched. On a layer those were up to three sorts at what is left of the surface, and one attack on the inhibitor.", "known_errors": "Such calculations failed our test of whether they predict a measured selectivity. A kinetic rule, which we fixed beforehand, turned their energies into a call of growth on one surface, on the other, or with no selectivity. It was right for 22 of 50 published cases (44%), where always saying “no selectivity” is right for 25. Of the 25 selective cases it got 6 and had 3 backwards, and it called 9 of the other 25 selective. Where all the functionals agreed it was right for 19 of 38. On 24 further cases it got 11, as does that same guess. This tests the slabs, the energies and that rule together, and says nothing of any one energy's accuracy. The simpler comparisons of rates that are given here weren't tested themselves, and neither they nor the methods' agreement should be read as a forecast of whether or where a film grows. Each surface is one small, ideal patch, which is taken to stay as it is. A rate is that of the most reactive site that was found, however scarce, so a face with few such sites can seem as reactive as one with many. Steps, grain boundaries, dirt, later reactions, the precursor's decomposition in the gas and the growth of nuclei are left out, so a ratio of first steps' rates isn't a film's selectivity. This method's transition states missed our check against measurements: r²SCAN+rVV10 put 18 of 19, mostly of small molecules on silicon and metals, lower against the gas than experiments do, and was off by 0.38 eV on average (76% of their mean size, or 3.7 decades in a rate at 250 °C), and rev-vdW-DF2 by 0.30 eV (59%). A second check judged r²SCAN+rVV10's mean errors by pass marks that we fixed beforehand. Its measurements are mostly of small molecules, and its desorptions mostly of weakly bound ones, near 200 K. The 55 free-energy barriers to desorption from metals were 22% off, mostly too high, which passes, but is no better than guessing one value for all (rev-vdW-DF2 was 30% off, mostly too low, and misses). Without Au and Ag r²SCAN+rVV10's error is 32%, which would miss. The 31 on bare oxides and graphite were 18% off, which passes (rev-vdW-DF2 was 29% off, and misses). The 20 prefactors of desorption were 1.5 decades off, mostly too high, which only just passes, but is no better than guessing one value for all. The 16 free-energy barriers to a first reaction on metals were 26% off, mostly too low, which misses (rev-vdW-DF2 was 26% off, mostly too low, and misses). The 14 free-energy barriers to a layer's decomposition on metals were 51% off, mostly too high, which misses, and is no better than guessing one value for all (rev-vdW-DF2 was 50% off, and misses). The worst was four times too high, in a perfect layer that left its fragments no free site, and 3 more layers gave no value. The 10 chances that a precursor reacts at a collision were 4.2 decades off, too high in 8, which misses, and is no better than guessing one value for all (rev-vdW-DF2 was 4.0 decades off, too high in 8, and misses). About half of those references are our estimates from the dose that saturates a face, whereas the calculation is for its best site. The 12 chances that H₂ or CH₄ reacts at a collision with a metal were 1.6 decades off, too high in 12, which passes (rev-vdW-DF2 was 1.0 decades off, too high in 10, and passes). The 43 full layers' densities were 27% off, which misses. On metals the outcome was right for 42 of 43 molecules that react on heating, and 18 of 27 that leave whole, which misses. Another 5 of its slowest cases hadn't ended. No rate was checked for a precursor of Mo, Ru or Hf, on a native oxide, or for any precursor on a layer. The SiO₂ slab isn't in its lowest form. The values here count from the slab as it was prepared, unless they say otherwise.", "definitions": "Energies are electronic ones, in eV, with no zero-point term. A binding energy, a top and a reaction energy count from the surface and the molecule apart, and are negative where they lie lower. A reaction's top is its highest saddle, or what stands in for one, and its products may lie higher still. Its barrier is that top above the whole molecule's bound state, as it's given. No barrier was searched between that state and the gas or a path's start, so the desorption barrier is taken as the binding's size. A reaction's values are those of the site where its path was followed, and its product may lie lower at another. A table of the fastest reaction's rates takes each method's own fastest at each temperature. But on a layer each reaction's way in from the gas was followed too, and gives the top where it's the harder step. A layer's loss counts from the intact layer, with any co-reactant apart. It's that of one of the better-held molecules, so a weaker one may go sooner, and the last ones later. A method that has no value for it is given r²SCAN+rVV10's in the fates. Those and the uptakes are a freshly dosed layer's, before any co-reactant. A star marks what is bound to the surface, and ·H a molecule or ligand that has taken up a hydrogen.", "rates": {"about": "Rates are by transition-state theory, from each named method's energies on r²SCAN+rVV10's structures, with a value for each temperature. The spread is the range of the methods' logarithms. rev-vdW-DF2 and optB88-vdW are close kin, so their agreement shows little. Gases are ideal, with their translation, rigid rotation, symmetry number and spin. Calculated vibrations are r²SCAN+rVV10's harmonic ones, of the whole molecule and of the surface's light atoms that it engages. A small imaginary one counts as real, and any under 50 cm⁻¹ is raised to that. Vibrations from the clean face are r²SCAN+rVV10's harmonic ones for the same sort of state without the inhibitor, so they leave out any entropy that crowding takes. Estimated vibrations come from a rule of ours, which turns a gas's rigid motions into soft vibrations and is fitted to calculated ones, so their prefactors are only typical ones. On 919 calculated states, most of them outside that fit, it misses the free energy's thermal part by 12% on average (about 13-fold in a rate at 280 °C), and by far more with bulky ligands, so it's shifted to match a like calculated state where there is one. Every site is taken to cover 0.2 nm², to match the calculated one, to ignore its neighbours and to trap each molecule that strikes it while it's empty. Desorption follows from that by detailed balance. “At once” marks a constant over kT/h, about 10¹³ s⁻¹, where this theory fails and no spread is given. A reaction's rate is how fast an unreacted site is converted for good, if that were its only reaction. A product can fall back until its by-product leaves, or until a further step uses it up, which is assumed to take a second. Only the time that a site spends unreacted is counted, so a rate can exceed that step's. A reaction with no barrier, whose product lies below the bound molecule, is taken straight from the gas, with no wait as that molecule, so its rate is an upper limit. A layer's group that leaves as a molecule counts as lost only once it's in the gas. An H atom that splits off an arriving molecule on a metal is assumed not to return. The rate includes the wait for a molecule, so it can't exceed the collisions, and methods that all reach that limit may still differ on the barrier. Tunnelling, other conformers and a weakly bound molecule's free gliding are left out, so the spread isn't the whole error. These are single steps on an ideal face, and not rates of growth.", "celsius": [150, 250, 350], "pressures_Pa": {"precursor": 10, "inhibitor": 100, "co-reactant": 100}}, "surfaces": {"Ru(0001)": {"is": "bare Ru(0001)", "work_function_eV": {"r²SCAN+rVV10": 5.15}}, "SiO₂": {"is": "amorphous SiO₂ with 4.1 OH per nm²", "note": "This is one patch of 1.5 nm² of one glass, whose sites differ from each other and from other patches'. It has strained small rings, and hollows about 5 Å deep.", "slab's_band_edges_from_the_vacuum_eV": {"r²SCAN+rVV10": {"highest_filled": -8.15, "lowest_empty": -1.93}, "HSE06-D3(BJ)": {"highest_filled": -9.09, "lowest_empty": -1.75}}}}, "precursor_on_the_clean_surfaces": {"Ru(0001)": {"cell": "1.01 nm², 64 atoms before the gas, 3×3 k-points and 540 eV", "doubts": ["Some of these results are doubtful; see the notes after them."], "whole_molecule": {"held_by": "9 bonds between its O and the face's Ru and 1 bond between its Ru and the face's Ru", "shortest_distances_Å": {"its O to the face's Ru": 2.13, "its Ru to the face's Ru": 2.78}, "its_most_stretched_bond": "Ru–O, by 17%", "bader_charge_of_the_bound_molecule_e": -1.9, "binding_energy_eV": {"r²SCAN+rVV10": -4.76, "rev-vdW-DF2": -4.09, "optB88-vdW": -4.15, "spread": "0.67 eV (14%)"}, "vibrations": "calculated", "desorption": {"log10_prefactor_per_second_at_250_C": 16.8, "log10_rate_constant_per_second": {"r²SCAN+rVV10": [-39.2, -28.5, -21.2], "rev-vdW-DF2": [-31.1, -21.9, -15.7], "optB88-vdW": [-31.9, -22.5, -16.2], "spread": [8.1, 6.6, 5.5]}}}, "fastest_reaction_by_r²SCAN+rVV10_at_250_C": {"equation": "RuO₄ → RuO₃* + O*", "doubts": ["Some of these results are doubtful; see the notes after them."], "sort": "scission of its Ru–O bond", "lengths_at_its_top_Å": {"Ru–O, parting": 2.31}, "bader_charge_of_the_gas's_atoms_at_its_end_e": -2.4, "barrier_eV": "Its top lies below the bound state that is given.", "top_eV": {"r²SCAN+rVV10": -5.26, "rev-vdW-DF2": -4.54, "optB88-vdW": -4.56, "spread": "0.72 eV (14%)"}, "reaction_energy_eV": {"r²SCAN+rVV10": -5.64, "rev-vdW-DF2": -4.83, "optB88-vdW": -4.86, "spread": "0.81 eV (14%)"}, "vibrations": "calculated", "notes_on_the_results": {"doubts": ["One of its bonds parts where no saddle was located, so its saddle is that of another stage.", "Its reaction energy is that of a lower form of the product, to which no way was calculated."]}}, "log10_rate_of_the_fastest_reaction_per_site_per_second": {"r²SCAN+rVV10": [4.3, 4.3, 4.2], "rev-vdW-DF2": [4.3, 4.3, 4.2], "optB88-vdW": [4.3, 4.3, 4.2], "spread": [0.0, 0.0, 0.0]}, "notes_on_the_results": {"doubts": ["The search for poses also met a reacted state (RuO₄ → RuO₂* + O* + O*) at about -6.7 eV in r²SCAN+rVV10, below the bound molecule and every product on the surface that is given. No path to it is given, so the molecule may be held more firmly than these values and rates suggest.", "One of its paths starts from a minimum at about -5.3 eV in r²SCAN+rVV10, which lies below the bound molecule but wasn't counted as whole. A molecule that settles there is held more firmly, and may face higher barriers, than is given."]}}, "SiO₂": {"cell": "1.45 nm², 101 atoms before the gas, 1×1 k-points and 540 eV", "whole_molecule": {"held_by": "no bond or hydrogen bond, going by distances", "shortest_distances_Å": {"its Ru to the face's O": 3.24}, "bader_charge_of_the_bound_molecule_e": -0.02, "binding_energy_eV": {"r²SCAN+rVV10": -0.64, "rev-vdW-DF2": -0.49, "optB88-vdW": -0.7, "HSE06-D3(BJ)": -0.7, "ωB97M-V": -0.62, "spread": "0.21 eV (33%)"}, "vibrations": "calculated", "desorption": {"log10_prefactor_per_second_at_250_C": 15.2, "log10_rate_constant_per_second": {"r²SCAN+rVV10": [8.9, 10.1, 10.9], "rev-vdW-DF2": [10.6, 11.5, 12.1], "optB88-vdW": [8.2, 9.5, 10.4], "HSE06-D3(BJ)": [8.2, 9.6, 10.5], "ωB97M-V": [9.1, 10.3, 11.1], "spread": [2.4, 2.0, 1.7]}}}, "fastest_reaction_by_r²SCAN+rVV10_at_250_C": {"equation": "O–H* + RuO₄ → O–RuO₃(OH)*", "doubts": ["Some of these results are doubtful; see the notes after them."], "sort": "addition of the face's O–H to its oxo ligand", "lengths_at_its_top_Å": {"O–H, parting": 1.39, "H–O, forming": 1.07, "Ru–O, forming": 2.22}, "bader_charge_of_the_gas's_atoms_at_its_end_e": -0.1, "barrier_eV": {"r²SCAN+rVV10": 1.28, "rev-vdW-DF2": 1.2, "optB88-vdW": 1.24, "HSE06-D3(BJ)": 1.5, "ωB97M-V": 1.59, "spread": "0.39 eV (30%)"}, "top_eV": {"r²SCAN+rVV10": 0.64, "rev-vdW-DF2": 0.71, "optB88-vdW": 0.53, "HSE06-D3(BJ)": 0.81, "ωB97M-V": 0.97, "spread": "0.44 eV (69%)"}, "reaction_energy_eV": {"r²SCAN+rVV10": 0.51, "rev-vdW-DF2": 0.62, "optB88-vdW": 0.41, "HSE06-D3(BJ)": 0.64, "ωB97M-V": 0.67, "spread": "0.26 eV (51%)"}, "vibrations": "calculated", "log10_prefactor_per_second_at_250_C": 11.0, "notes_on_the_results": {"doubts": ["By r²SCAN+rVV10 at 250 °C its product mostly falls back, so its rate rests on the assumed further step, and would be higher if that is quicker."]}}, "log10_rate_of_the_fastest_reaction_per_site_per_second": {"r²SCAN+rVV10": [-19.1, -17.8, -16.9], "rev-vdW-DF2": [-20.4, -18.8, -17.7], "optB88-vdW": [-17.9, -16.8, -16.0], "HSE06-D3(BJ)": [-20.7, -19.1, -17.9], "ωB97M-V": [-21.1, -19.4, -18.2], "spread": [3.2, 2.6, 2.2]}}}, "inhibitor_on_the_clean_surfaces": {"Ru(0001)": {"cell": "1.01 nm², 64 atoms before the gas, 3×3 k-points and 540 eV", "whole_molecule": {"held_by": "4 bonds between its C and the face's Ru, 2 bonds between its O and the face's Ru and 1 bond between its H and the face's Ru", "shortest_distances_Å": {"its C to the face's Ru": 2.18, "its O to the face's Ru": 2.11, "its H to the face's Ru": 1.83}, "its_most_stretched_bond": "C–H, by 9%", "bader_charge_of_the_bound_molecule_e": -0.6, "binding_energy_eV": {"r²SCAN+rVV10": -2.17, "rev-vdW-DF2": -1.67, "optB88-vdW": -1.52, "spread": "0.65 eV (30%)"}, "vibrations": "calculated", "desorption": {"log10_prefactor_per_second_at_250_C": 20.0, "log10_rate_constant_per_second": {"r²SCAN+rVV10": [-6.1, -1.1, 2.3], "rev-vdW-DF2": [-0.2, 3.7, 6.3], "optB88-vdW": [1.5, 5.1, 7.5], "spread": [7.6, 6.2, 5.2]}}}, "fastest_reaction_by_r²SCAN+rVV10_at_250_C": {"equation": "Hacac → C₅H₇O₂* + H*, by C–H scission", "doubts": ["Some of these results are doubtful; see the notes after them."], "sort": "scission of one of its C–H bonds", "lengths_at_its_top_Å": {"C–H, parting": 1.39}, "bader_charge_of_the_gas's_atoms_at_its_end_e": -1.01, "barrier_eV": {"r²SCAN+rVV10": 0.03, "rev-vdW-DF2": 0.03, "optB88-vdW": 0.06, "spread": "0.03 eV"}, "vibrations": "calculated", "notes_on_the_results": {"doubts": ["Its reaction energy is that of a lower form of the product, to which no way was calculated."]}}, "log10_rate_of_the_fastest_reaction_per_site_per_second": {"r²SCAN+rVV10": [5.4, 5.4, 5.3], "rev-vdW-DF2": [5.4, 5.4, 5.3], "optB88-vdW": [5.4, 5.4, 5.3], "spread": [0.0, 0.0, 0.0]}, "other_reactions": [{"equation": "Hacac → acac* + H*, by O–H scission", "doubts": ["Some of these results are doubtful; see the notes after them."], "notes_on_the_results": {"doubts": ["Its reaction energy is that of a lower form of the product, to which no way was calculated."]}}]}, "SiO₂": {"cell": "1.45 nm², 101 atoms before the gas, 1×1 k-points and 540 eV", "whole_molecule": {"held_by": "1 hydrogen bond between its O and the face's H", "shortest_distances_Å": {"its O to the face's H": 1.67}, "bader_charge_of_the_bound_molecule_e": 0.05, "binding_energy_eV": {"r²SCAN+rVV10": -1.15, "rev-vdW-DF2": -1.07, "optB88-vdW": -1.32, "HSE06-D3(BJ)": -1.18, "ωB97M-V": -1.15, "spread": "0.25 eV (22%)"}, "vibrations": "calculated", "desorption": {"log10_prefactor_per_second_at_250_C": 18.1, "log10_rate_constant_per_second": {"r²SCAN+rVV10": [5.5, 7.9, 9.5], "rev-vdW-DF2": [6.5, 8.7, 10.2], "optB88-vdW": [3.5, 6.3, 8.2], "HSE06-D3(BJ)": [5.1, 7.6, 9.3], "ωB97M-V": [5.5, 7.9, 9.6], "spread": [3.0, 2.4, 2.0]}}}, "fastest_reaction_by_r²SCAN+rVV10_at_250_C": {"equation": "OH* + Hacac → acac* + H₂O", "doubts": ["Some of these results are doubtful; see the notes after them."], "sort": "condensation of its O–H with the face's O–H group", "lengths_at_its_top_Å": {"O–H, parting": 1.37, "Si–O, parting": 1.82, "H–O, forming": 1.07, "Si–O, forming": 1.77}, "barrier_eV": {"r²SCAN+rVV10": 1.35, "rev-vdW-DF2": 1.36, "optB88-vdW": 1.5, "HSE06-D3(BJ)": 1.45, "ωB97M-V": 1.43, "spread": "0.15 eV (11%)"}, "desorption_barrier_of_the_by_product_eV": {"r²SCAN+rVV10": 0.53, "rev-vdW-DF2": 0.36, "optB88-vdW": 0.45, "HSE06-D3(BJ)": 0.33, "ωB97M-V": 0.49, "spread": "0.20 eV (38%)"}, "vibrations": "calculated", "log10_prefactor_per_second_at_250_C": 11.8, "notes_on_the_results": {"doubts": ["A stretch of its way has no located saddle, and a higher one may lie there."]}}, "log10_rate_of_the_fastest_reaction_per_site_per_second": {"r²SCAN+rVV10": [-4.3, -3.6, -3.2], "rev-vdW-DF2": [-5.4, -4.6, -4.0], "optB88-vdW": [-4.3, -3.5, -3.0], "HSE06-D3(BJ)": [-4.3, -4.2, -3.7], "ωB97M-V": [-4.2, -4.0, -3.8], "spread": [1.2, 1.1, 1.0]}, "other_reactions": [{"equation": "Hacac → acac* + H*, by O–H scission, opening one of the face's Si–O bonds", "notes_on_the_results": {"doubts": ["At 250 °C its product mostly falls back."]}}]}}, "inhibitor_layers": {"Ru(0001)": {"form": "a layer of C₅H₇O₂ from Hacac, held by C–Ru and O–Ru bonds (Hacac → C₅H₇O₂* + ½ H₂)", "molecules_in_the_cell": 4, "molecules_per_nm2": 2.5, "height_Å": 4.5, "bonds_to_the_face": {"C–Ru": {"for_each_molecule": 3.0, "mean_Å": 2.25}, "O–Ru": {"for_each_molecule": 1.8, "mean_Å": 2.17}}, "share_of_the_face_hidden_from_above": 0.89, "widest_opening_from_above_Å": 1.5, "widest_opening_with_one_missing_Å": 3.9, "energy_of_adding_the_first_eV": {"r²SCAN+rVV10": -2.35, "rev-vdW-DF2": -1.91, "optB88-vdW": -1.8, "spread": "0.55 eV (23%)"}}, "SiO₂": {"doubts": ["Some of these results are doubtful; see the notes after them."], "molecules_in_the_cell": 1, "molecules_per_nm2": 0.7, "height_Å": 4.3, "bonds_to_the_face": {"O–Si": {"for_each_molecule": 2.0, "mean_Å": 1.82}}, "hydrogen_bonds": {"the face's O–H to its O": {"for_each_molecule": 1.0, "mean_Å": 1.97}}, "share_of_the_face_hidden_from_above": 0.24, "widest_opening_from_above_Å": 8.0, "face's_protons_left_in_the_cell": {"O–H": 7}, "energy_of_adding_the_first_eV": {"r²SCAN+rVV10": -1.19, "rev-vdW-DF2": -1.0, "optB88-vdW": -1.19, "HSE06-D3(BJ)": -1.16, "ωB97M-V": -1.25, "spread": "0.25 eV (21%)"}, "notes_on_the_results": {"doubts": ["By r²SCAN+rVV10 this form wouldn't be taken up in 100 s at 100 Pa and then stay for a second, between 100 and 300 °C, so the layer may not form.", "The layer that we call full hides 24% of the face, not counting the face's own groups, and has an opening 8.0 Å wide. One more molecule can be added, and only our criterion on its energy stops the layer there."]}}}, "precursor_on_a_full_layer": {"Ru(0001)": {"cell": "1.57 nm², with 156 atoms in the slab and its layer, 2×2 k-points and a cutoff of 540 eV", "not_searched": ["No further reaction was searched, since in the learned potential the precursor reacts freely with the face itself."], "whole_molecule": {"held_by": "bonding of its O to the face's Ru and hydrogen bonding of its O to an inhibitor's H", "shortest_distances_Å": {"its O to an inhibitor's H": 2.15, "its O to the face's Ru": 1.96}, "height_of_its_Ru_above_the_undisturbed_layer's_highest_heavy_atom_Å": -1.8, "bader_charge_of_the_bound_molecule_e": -1.06, "binding_energy_eV": {"r²SCAN+rVV10": -1.94, "rev-vdW-DF2": -1.41, "optB88-vdW": -1.56, "spread": "0.53 eV (27%)"}, "vibrations": "estimated", "desorption": {"log10_prefactor_per_second_at_250_C": 17.7, "log10_rate_constant_per_second": {"r²SCAN+rVV10": [-5.2, -0.8, 2.1], "rev-vdW-DF2": [1.1, 4.3, 6.5], "optB88-vdW": [-0.7, 2.9, 5.2], "spread": [6.3, 5.1, 4.4]}}}, "fastest_reaction_by_r²SCAN+rVV10_at_250_C": {"equation": "RuO₄ → RuO₃* + O*", "doubts": ["Some of these results are doubtful; see the notes after them."], "sort": "scission of its Ru–O bond", "lengths_at_its_top_Å": {"Ru–O, parting": 2.54}, "barrier_eV": "Its top lies below the bound state that is given.", "top_eV": {"r²SCAN+rVV10": -3.28, "rev-vdW-DF2": -2.77, "optB88-vdW": -3.14, "spread": "0.51 eV (16%)"}, "reaction_energy_eV": {"r²SCAN+rVV10": -4.32, "rev-vdW-DF2": -3.83, "optB88-vdW": -4.14, "spread": "0.49 eV (11%)"}, "vibrations": "from the clean face and estimated", "notes_on_the_results": {"doubts": ["The search moved inhibitors by up to 1.9 Å across the face, and the energies include that. No barrier to those moves was calculated, so the layer may block more than this shows."]}}, "log10_rate_of_the_fastest_reaction_per_site_per_second": {"r²SCAN+rVV10": [4.3, 4.3, 4.2], "rev-vdW-DF2": [4.3, 4.3, 4.2], "optB88-vdW": [4.3, 4.3, 4.2], "spread": [0.0, 0.0, 0.0]}}, "SiO₂": "It wasn't calculated, since this layer isn't shown to stay at any of these temperatures, by any of the methods."}, "precursor_on_a_layer_with_one_molecule_missing": {"Ru(0001)": {"cell": "1.57 nm², with 142 atoms in the slab and its layer, 2×2 k-points and a cutoff of 540 eV", "not_searched": ["No further reaction was searched, since in the learned potential the precursor reacts freely with the face itself."], "whole_molecule": {"held_by": "bonding of its O to the face's Ru and bonding of its Ru to the face's Ru", "shortest_distances_Å": {"its O to the face's Ru": 1.92}, "height_of_its_Ru_above_the_undisturbed_layer's_highest_heavy_atom_Å": -0.1, "bader_charge_of_the_bound_molecule_e": -1.86, "binding_energy_eV": {"r²SCAN+rVV10": -4.53, "rev-vdW-DF2": -3.9, "optB88-vdW": -4.12, "spread": "0.63 eV (14%)"}, "vibrations": "estimated", "desorption": {"log10_prefactor_per_second_at_250_C": 17.7, "log10_rate_constant_per_second": {"r²SCAN+rVV10": [-36.1, -25.8, -18.8], "rev-vdW-DF2": [-28.6, -19.7, -13.7], "optB88-vdW": [-31.2, -21.8, -15.5], "spread": [7.5, 6.1, 5.1]}}}, "fastest_reaction_by_r²SCAN+rVV10_at_250_C": {"equation": "RuO₄ → its products* (Ru–O parted)", "doubts": ["Some of these results are doubtful; see the notes after them."], "sort": "the reaction of a pose as DFT relaxed it", "reaction_energy_eV": {"r²SCAN+rVV10": -5.98, "rev-vdW-DF2": -5.2, "optB88-vdW": -5.23, "spread": "0.78 eV (13%)"}, "vibrations": "estimated", "notes_on_the_results": {"doubts": ["No barrier was found on the path to its product, so its rate is an upper limit.", "That nothing hinders its way from the gas is the learned potential's finding alone."]}}, "log10_rate_of_the_fastest_reaction_per_site_per_second": {"r²SCAN+rVV10": [4.3, 4.3, 4.2], "rev-vdW-DF2": [4.3, 4.3, 4.2], "optB88-vdW": [4.3, 4.3, 4.2], "spread": [0.0, 0.0, 0.0]}, "other_reactions": [{"equation": "RuO₄ → RuO₃* + O*, where the product has changes beyond this equation (1 more O parted from the Ru)", "doubts": ["Some of these results are doubtful; see the notes after them."], "r²SCAN+rVV10": {"top_eV": -5.17, "reaction_energy_eV": -6.22}, "notes_on_the_results": {"doubts": ["Other bonds changed too, or an inhibitor was pushed up, and the energies include that."]}}]}, "SiO₂": "It wasn't calculated, since this layer isn't shown to stay at any of these temperatures, by any of the methods."}, "comparison": {"about": "These are calculated steps on ideal slabs, and no forecast of whether or where a film grows, even where the methods agree. A rule that we built on such steps called 22 of 50 published cases of selective deposition rightly (44%), where always saying “no selectivity” gets 25. What follows comes from the same states as the rates above. The precursor's uptake is how often an empty site gains it for at least a second. Where the bound molecule stays that long, every collision is assumed to count, less any that a calculated saddle before that state turns back. Otherwise it's the collisions times the chance of its likeliest reaction that leaves its central atom there. It has a range where a product can fall back or carry that atom off, or where the whole molecule, if it ignored its neighbours, would fill most sites but leaves within a second, as the further step that uses that state up takes a second or no time. Where r²SCAN+rVV10 has a by-product leave within that second, its calculated exit is the further step, and gives no range. By our own criterion the inhibitor stays where a lone molecule takes the layer's form within 100 s at 100 Pa, and then can't return to the gas within a second. A form that loses an H to a metal, or an acidic one to a bare metallic nitride's N or a metal's adsorbed O (whose hop to the metal is assumed), stays instead unless it's over 0.2 eV uphill in free energy, with that H adsorbed or gone as H₂ at 0.1 Pa, and always where we lack the H's energy. The layer is then taken to be complete, unless heat removes one of its molecules, or takes one over the top of a scission on a metal (other than a β hydrogen's), within a second, which may only thin it, and the precursor then has no rate. Nor has it where a form that wouldn't last crosses such a top, or loses one of two fragments other than H, sooner than it returns to the gas. Otherwise, where no form stays the surface is taken to be clean, though a few molecules may still break there, and where only another form does, whose layer wasn't calculated, the precursor has no rate. A layer is full by our own cut-off on what a further molecule gains, and a missing molecule's site is as it was before the inhibitor came. Further bonds, cross-links and reactions of a molecule's leftover ligands are left out, and only a few sorts of loss were searched. A form that has given off a by-product is assumed not to return, though on a hydroxylated oxide it might, by taking a neighbouring OH's proton.", "the_inhibitor's_fate": {"Ru(0001)": {"note": "These leave out its decomposition, which has no calculated rate.", "r²SCAN+rVV10": ["stays unless it decomposes", "stays unless it decomposes", "stays unless it decomposes"], "rev-vdW-DF2": ["stays unless it decomposes", "stays unless it decomposes", "stays but may not fill its layer"], "optB88-vdW": ["stays unless it decomposes", "stays unless it decomposes", "stays but may not fill its layer"]}, "SiO₂": {"r²SCAN+rVV10": ["reacts too slowly to stay", "doesn't stay", "doesn't stay"], "rev-vdW-DF2": ["reacts too slowly to stay", "doesn't stay", "doesn't stay"], "optB88-vdW": ["reacts too slowly to stay", "doesn't stay", "doesn't stay"], "HSE06-D3(BJ)": ["reacts too slowly to stay", "doesn't stay", "doesn't stay"], "ωB97M-V": ["reacts too slowly to stay", "reacts too slowly to stay", "doesn't stay"]}}, "log10_of_the_precursor's_uptake_on_Ru(0001)_over_that_on_SiO₂": {"without the inhibitor": {"r²SCAN+rVV10": ["11.3 to 23.4", "10.0 to 22.0", "9.1 to 21.1"], "rev-vdW-DF2": ["12.2 to 24.7", "10.7 to 23.1", "9.6 to 21.9"], "optB88-vdW": ["10.1 to 22.2", "9.0 to 21.1", "8.2 to 20.3"], "spread": [2.5, 2.0, 1.6]}}, "at_250_C": {"the inhibitor": "By r²SCAN+rVV10, on Ru(0001) the inhibitor stays unless it decomposes, and on SiO₂ it doesn't stay. On Ru(0001) no rate is given for the layer's loss by heat or H₂. On SiO₂ the inhibitor would react in about 10^3.6 s, so a longer dose or a slightly lower barrier would leave some of it. The film's own surface is like Ru(0001), so in this model further doses of the inhibitor would fare on the film as they do there.", "without the inhibitor": "By r²SCAN+rVV10, on Ru(0001) the precursor binds by 4.8 eV and stays, and is assumed to be taken up at every collision, which is an upper limit, as any barrier on its way in is left out. On SiO₂ the precursor is taken up by reacting (O–H* + RuO₄ → O–RuO₃(OH)*), at under 10^-10 s⁻¹, or at about 10^-6 s⁻¹ if that product, which can fall back, is used up at once. Its calculated uptake is at least tenfold faster on Ru(0001) by all 3 methods."}}, "run_times": {"about": "Measured hours of all the calculations that this pair draws on, most of which other records share. A card is a GPU.", "programs": ["dft", "dft", "PET-MAD-S 1.6.0", "simple-dftd3 1.7"], "r²SCAN+rVV10": {"core_hours": 1178.46}, "rev-vdW-DF2": {"core_hours": 148.36}, "optB88-vdW": {"core_hours": 148.49}, "HSE06-D3(BJ)": {"core_hours": 0.17, "card_hours": 0.08}, "ωB97M-V": {"core_hours": 0.46, "card_hours": 0.17}, "searches, and other runs": {"core_hours": 513.39, "card_hours": 0.22}}}